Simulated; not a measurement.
{"formula": "FrCuNiF6", "space_group": "Imma", "property": "magnetic ground state among collinear orders", "method": {"name": "r²SCAN+U (U = 2.4 eV on Ni)", "program": "dft", "known_error": "On oxides and halides with a U in our tests, it told rightly whether a magnet has a net moment or is an antiferromagnet in 158 of 184, missed measured ordered moments by 0.3 μB on average, and gave an order to 10 of 11 that really have none."}, "notes": ["The moments are spins alone, and a site's is that within a sphere whose radius is about 0.4 of its atom's shortest bond.", "A label such as F2 counts that element's sites, in the structure's order.", "The values with spin–orbit coupling rest on a further run, with no atom moved and the spins started along c. All the others leave it out.", "The polarisation is averaged over about 0.1 eV, and is negative since it favours the spin of the negative moments.", "Nearly all the compounds of Fr from which the hull is built are copies of like elements' compounds, so a missing competing phase is likelier than usual."], "caution": "Some of these results are doubtful; see the notes after them.", "structure": {"cell": {"a": 7.246, "b": 7.199, "c": 10.295}, "sites": [["Fr", "4e", 0, 0.25, 0.6232], ["Cu", "4a", 0, 0, 0], ["Ni", "4c", 0.25, 0.25, 0.25], ["F", "4e", 0, 0.25, 0.3214], ["F", "4e", 0, 0.25, 0.9343], ["F", "16j", 0.1862, 0.0538, 0.123]], "relaxed_in": "r²SCAN+U (U = 2.4 eV on Ni)", "starting_structure": "a guess, made by putting other elements into another crystal's structure, with its cell estimated from like compounds, by learned potentials and a fit to DFT's volumes"}, "values": {"magnetic_order": "ferrimagnetic", "kind_of_order_is_decided_in_this_method": true, "net_moment_μB_per_formula_unit": 0.0, "site_moments_μB": {"Cu": 1.17, "Ni": -1.63, "F2": 0.2, "F3": 0.09}, "spin_polarisation_at_fermi_level_percent": -100, "whole_band_gap_of_the_insulating_spin_eV": 4.8, "with_spin_orbit": {"sizes_of_spin_moments_μB": {"Cu": 1.17, "Ni": 1.63, "F": {"from": 0.02, "to": 0.2}}}, "without_it_on_the_same_k_points": {"sizes_of_spin_moments_μB": {"Cu": 1.17, "Ni": 1.63, "F": {"from": 0.02, "to": 0.2}}}, "list_of_orders": [{"order": "the ground state's order (spins opposed in none of the Ni–Ni pairs at 3.60 Å, all of the Cu–Ni pairs at 3.62 Å, none of the Cu–Cu pairs at 3.65 Å and none at 6.25 Å)", "energy_meV_per_magnetic_atom": -76}, {"order": "spins opposed in half of the Ni–Ni pairs at 3.60 Å, 3/4 of the Cu–Ni pairs at 3.62 Å, half of the Cu–Cu pairs at 3.65 Å and half at 6.25 Å", "energy_meV_per_magnetic_atom": -66}, {"order": "spins opposed in none of the Ni–Ni pairs at 3.60 Å, half of the Cu–Ni pairs at 3.62 Å, all of the Cu–Cu pairs at 3.65 Å and none at 6.25 Å", "energy_meV_per_magnetic_atom": -63}, {"order": "parallel spins", "energy_meV_per_magnetic_atom": 0}]}, "ground_state": {"method": "r²SCAN+U", "program": "dft", "energy_above_hull_meV_per_atom": 0}, "notes_on_the_results": {"notes": ["By their coarse meshes of k-points, the list's energies can be several meV off.", "Spins are parallel out to 3.60 Å, and opposed in all of the Cu–Ni pairs at 3.63 Å.", "This is the lowest state found from 12 collinear starts. The list's distances and energies, per Cu or Ni atom, are from rougher runs with fewer k-points, on the structure relaxed from parallel spins. With the two compared states relaxed and with the full k-points, this state lies 84 meV per Cu or Ni atom below parallel spins. The list leaves out further states, from −62 up.", "The electrons with a U may settle in several states, and this is the lowest that a search found in this cell.", "It is a half-metal, with its gap in the spin of the positive moments.", "The crystal comes out as a metal with its U, which suits insulators: a U favours moments, and an order of charges or orbitals that would open a gap can be missed."]}}